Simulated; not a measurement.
{"property": "capture of carriers at a defect's level", "host": "α-quartz SiO₂", "formula": "SiO2", "space_group": "P3_221", "defect": "Te on a site of O", "symbol": "Te_O", "level": "(+1/0)", "series": ["Capture at the levels of Te_O in α-quartz SiO₂", "Capture at the (+1/0) level of Te_O in α-quartz SiO₂, alone and with a neighbouring defect", "Capture at the (+1/0) level of defects on a site of O in α-quartz SiO₂", "Capture at the (+1/0) level of Te on an anion's site, in several hosts"], "method": "Every value is calculated by DFT, and not measured, in our plane-wave PAW DFT code. Each is under its method's name: the screened hybrid HSE06; DD-r²SCAN, which is r²SCAN with a share of 1/ε∞ = 0.417 of unscreened exact exchange; the middle-range hybrid HISS; or plain r²SCAN, whose gap is too narrow. The cell has 144 sites, on r²SCAN's lattice, with one mean-value k-point and smooth cutoffs centred on 510 eV (HSE06 and HISS) and 540 eV (DD-r²SCAN and r²SCAN). Each charge's start came from a search of many sites, shapes and spins in r²SCAN and HSE06. HSE06 relaxed those starts. To find two states that a downhill path joins, one charge's structure is then given the other charge and relaxed. Each method relaxed both states at those spins, and followed each along the line through the minima, with closed shells kept unpolarised. Lower electronic states were searched for at both minima's structures, and not at the other points. The points take a looser SCF tolerance than the default, which moved a test's energy by under 0.2 meV. Where the carrier leaves its orbital on the defect, the difference of the two curves is extended as a straight line. Levels have Kumagai and Oba's correction (Phys. Rev. B 89, 195205), and count from that method's own band edges. The ions beyond the cell are added, as a second vibration that a point charge displaces, to the relaxation energies, Huang–Rhys factors, light, barriers and cross-sections. Cross-sections follow Alkauskas, Yan and Van de Walle (Phys. Rev. B 90, 075202), on each method's anharmonic curves. All take HSE06's electron–phonon coupling with the bands within 26 meV of the edge, uncorrected for the cell's charge, and a point charge's Sommerfeld factor at HSE06's harmonic mean mass. That analysis is by our own code. There is no spin–orbit coupling, dispersion term, vibrational entropy or narrowing of the gap by vibrations.", "lab_check": {"result": "This kind missed most of the marks that were set before it was compared with measurements. Only its levels passed. The figures are HSE06's, mostly for Si, Ge and GaN, and no gate oxide or silicon nitride was checked.", "levels": "Passed in HSE06 and DD-r²SCAN, and missed in the other two. 55 of 57 were found, and missed by 0.13 eV on average (10% of the gap), and by up to 0.67. DD-r²SCAN's missed by 0.13, HISS's by 0.18 and r²SCAN's by 0.28. Differences within a host missed by 0.14 eV, which is 90% of their mean size, though those over 0.2 eV had the right sign in 93% of pairs. The only three in oxides (Ga₂O₃ and ZnO) were all about 0.4 eV too shallow (34 to 71% of their depth). HSE06's gaps of GaN and AlN are 8% too narrow, and the other hybrids' 5 to 16% too wide. Oxides' gaps may be further off.", "relaxation_energies": "Missed. 20 were too large by 0.17 eV on average (53% of the measured mean), as an offset and not a factor, and the other hybrids' were larger still. In GaN about 0.07 eV of that comes from how the measured ones are defined. Changes within a host were good to 28%, and those over 0.1 eV had the right sign in 96% of pairs. Ten phonon energies were 37% too low, largely as they leave out the ions beyond the cell.", "light": "Missed. All 16 energies were too low, by 0.45 eV on average (17%; DD-r²SCAN's missed by 12% and HISS's by 11%) and by up to 1.3 in ZnO, though changes over 0.2 eV within a host all had the right sign. Ten widths in GaN were within 11% on average, but their order was unreliable.", "cross_sections": "Missed badly. 30 of 44 got a value. The 16 that release under three times their relaxation energy were off by a median factor of 10, and by up to 10⁵. The other 14 were off by a median factor of about 6,000, and by up to 10¹⁰ or more, nearly all too low, as were all 7 at attractive centres.", "barriers": "Missed. The cross-sections' own had a value for only 11, which missed by 0.02 eV on average, or as much as their size. Of the 16 classical barriers on the curves, 8 were under 0.1 eV, and the rest were 0.12 to 2.3 eV. So a high barrier or a small cross-section here doesn't show that the real capture is slow."}, "known_error": "A random sample, of 69 levels of 25 defects, was repeated in HSE06 in a cell about twice as large, at one k-point. In gaps over 2 eV the levels moved by 0.3% of the gap on average, the relaxation energies by 1.5% of their mean and the barriers by 5% of theirs. In narrower gaps those were 1.3%, 7% and 27%, the last mostly in a few cases. Cross-sections typically moved under twofold, but at worst by over 10⁵ (in Ge). By the later, fuller set of those repeats, about one in nine distances between the minima, and one in seven Huang–Rhys factors, moved by 10% or more. Searching 26 crossings in all coordinates changed their barriers by about 20% of their mean, and lowered 5 by over 0.1 eV. In a small cell, VASP's HSE06 repeated 172 sums of the two relaxation energies to 0.3% of their mean in the wider gaps, and to 0.5% in the narrower. In one more it ended in another electronic state, and was 55% higher. A barrier that rests on an extended curve is rough. Searching 47 defects again, with three times the random moves, found a state that was over 0.1 eV lower at 5 of their 154 stable charges (3%), all in oxides.", "definitions": "Q is the mass-weighted distance along the straight line from the higher charge's minimum (x = 0) to the lower's (x = 1). A charge's relaxation energy is its energy at the other's structure above its own minimum. Its phonon energy is from the cell's curvature along Q about that minimum, and its Huang–Rhys factor counts the phonons in its relaxation. A barrier on the curves is the least classical energy at which the two states meet, with the carrier at its band's edge. Tunnelling or a crossing off the line can make a real activation energy far lower, and a repulsive centre's field adds to it. Marcus's is (released − λ)²/4λ, for the mean relaxation energy λ, where the two are within twofold. A capture is inverted if it releases more than the final charge's relaxation energy. Light's energies are vertical ones, between the level and that band's edge. They're given where they lie in the gap and both charges keep the carrier on the defect, and don't show that it glows. A width is at half height, for a Gaussian. It takes one vibration along the line for all those in the cell, and so is narrower than they would give wherever soft and stiff ones both take part. A cross-section is for direct capture by many phonons alone, into one final structure, and is the coefficient over √(3kT/m), with the density-of-states mass. It leaves out capture through excited or hydrogen-like states, other vibrations, Auger capture and light, so a real one can be far larger. The carrier is taken to be in its band, though many oxides trap holes by themselves. A host's atom between the sites, with an empty site beside it, has sometimes just swung aside by about 1 Å, with its bonds whole. A small v is a vacancy.", "notes_with_values_in_HSE06_unless_they_name_another_method": ["Some of these results are doubtful; see the notes after them."], "band_gap_eV": {"HSE06": 7.82, "DD-r²SCAN": 10.58, "HISS": 8.97, "r²SCAN": 6.61}, "level_above_valence_band_eV": {"HSE06": 2.86, "DD-r²SCAN": 4.49, "HISS": 3.51, "r²SCAN": 2.06}, "distance_between_the_minima_u½Å": {"HSE06": 2.03, "DD-r²SCAN": 2.1, "HISS": 2.08, "r²SCAN": 2.06}, "longest_move_of_an_atom_Å": {"HSE06": 0.16, "DD-r²SCAN": 0.14, "HISS": 0.15, "r²SCAN": 0.16}, "part_of_each_relaxation_energy_from_ions_beyond_the_cell_eV": 0.33, "states": [{"charge": 1, "net_spin_μB": 1, "structure_in_HSE06": "One Te lies 0.78 Å from a 2-fold site of O, with 2 Si at 2.45 to 2.47 Å and 7 O at 2.98 to 3.14 Å.", "relaxation_energy_eV": {"HSE06": 0.92, "DD-r²SCAN": 0.97, "HISS": 0.96, "r²SCAN": 0.89}, "phonon_energy_meV": {"HSE06": 35, "DD-r²SCAN": 35, "HISS": 35, "r²SCAN": 33}, "Huang_Rhys_factor": {"HSE06": 20.0, "DD-r²SCAN": 21.0, "HISS": 21.0, "r²SCAN": 19.0}}, {"charge": 0, "net_spin_μB": 0, "structure_in_HSE06": "One Te lies 0.74 Å from a 2-fold site of O, with 2 Si at 2.37 to 2.39 Å and 1 O at 3.03 Å.", "relaxation_energy_eV": {"HSE06": 0.95, "DD-r²SCAN": 0.99, "HISS": 0.99, "r²SCAN": 0.92}, "phonon_energy_meV": {"HSE06": 36, "DD-r²SCAN": 36, "HISS": 36, "r²SCAN": 34}, "Huang_Rhys_factor": {"HSE06": 20.0, "DD-r²SCAN": 21.0, "HISS": 21.0, "r²SCAN": 20.0}}], "electron_capture": {"reaction": "Te_O(+1) + e⁻ → Te_O(0)", "centre": "attractive", "energy_released_eV": {"HSE06": 4.96, "DD-r²SCAN": 6.09, "HISS": 5.46, "r²SCAN": 4.54}, "barrier_on_the_curves_eV": {"HSE06": "over 2.5", "DD-r²SCAN": "over 2.5", "HISS": "over 2.5", "r²SCAN": "over 2.5"}, "Marcus's_barrier_eV": {"HSE06": "over 2.5", "DD-r²SCAN": "over 2.5", "HISS": "over 2.5", "r²SCAN": "over 2.5"}, "emitted_light_eV": {"HSE06": 4.01, "DD-r²SCAN": 5.1, "HISS": 4.48, "r²SCAN": 3.62}, "its_width_at_0_K_eV": {"HSE06": 0.59, "DD-r²SCAN": 0.6, "HISS": 0.6, "r²SCAN": 0.58}, "absorbed_light_that_frees_the_carrier_eV": {"HSE06": 5.88, "DD-r²SCAN": 7.06, "HISS": 6.43, "r²SCAN": 5.44}, "doubts_on_the_cross_section": "In HSE06 the capture releases over three times its relaxation energy, where one vibration gives far too little, and other routes usually take over. An attractive centre often captures much faster through its hydrogen-like states.", "direct_multiphonon_cross_section_at_300_K_cm²": {"HSE06": "under 1e-24", "DD-r²SCAN": "under 1e-24", "HISS": "under 1e-24", "r²SCAN": "under 1e-24"}, "in_HSE06": {"coupling_eV_per_u½Å": 0.0051, "coupling_taken_at": "Te_O(0)", "Sommerfeld_factor_at_300_K": 25.0}}, "hole_capture": {"reaction": "Te_O(0) + h⁺ → Te_O(+1)", "centre": "neutral", "energy_released_eV": {"HSE06": 2.86, "DD-r²SCAN": 4.49, "HISS": 3.51, "r²SCAN": 2.06}, "barrier_on_the_curves_eV": {"DD-r²SCAN": "over 2.5"}, "Marcus's_barrier_eV": {"HSE06": 0.99, "DD-r²SCAN": "over 2.5", "HISS": 1.65, "r²SCAN": 0.37}, "emitted_light_eV": {"HSE06": 1.94, "DD-r²SCAN": 3.52, "HISS": 2.55, "r²SCAN": 1.17}, "its_width_at_0_K_eV": {"HSE06": 0.58, "DD-r²SCAN": 0.59, "HISS": 0.59, "r²SCAN": 0.57}, "absorbed_light_that_frees_the_carrier_eV": {"HSE06": 3.81, "DD-r²SCAN": 5.49, "HISS": 4.5, "r²SCAN": 2.99}, "doubts_on_the_cross_section": "In HSE06 the capture releases over three times its relaxation energy, where one vibration gives far too little, and other routes usually take over.", "direct_multiphonon_cross_section_at_300_K_cm²": {"HSE06": 6e-23, "DD-r²SCAN": "under 1e-24", "HISS": "under 1e-24", "r²SCAN": 4.2e-19}, "in_HSE06": {"coupling_eV_per_u½Å": 0.0043, "coupling_taken_at": "Te_O(+1)", "Sommerfeld_factor_at_300_K": 1.0, "coefficient_at_300_K_cm³_per_s": 3.4e-16, "cross_section_cm²": {"150 K": 2.6e-23, "450 K": 2.2e-22}, "its_activation_energy_near_300_K_eV": 0.06}}, "agreement_between_methods": {"the_level_lies": {"in the gap's lower half": "HSE06, DD-r²SCAN, HISS and r²SCAN"}, "the_lower_barrier_on_the_curves_is": {"the hole's": "HSE06, HISS and r²SCAN", "neither, within 0.05 eV or both too high": "DD-r²SCAN"}, "the_electron's_capture_is": {"inverted": "HSE06, DD-r²SCAN, HISS and r²SCAN"}, "the_hole's_capture_is": {"inverted": "HSE06, DD-r²SCAN, HISS and r²SCAN"}, "range_of_λ_among_the_hybrids_as_percent_of_its_mean": 5}, "atoms_in_HSE06": {"orbital_that_takes_the_carrier": "By Löwdin's projections at x = 0.5 and one k-point, which can make like atoms differ, it has 81% on Te1 (mostly p), and 0% on the half of the atoms that is furthest from the defect.", "bonds_and_near_distances_that_change_most_Å_from_+1_to_0": ["Si1–Te1 2.449 → 2.370", "Si2–Te1 2.470 → 2.393", "Si2–O3 1.593 → 1.614", "Si3–O1 1.627 → 1.606", "Si4–O2 1.625 → 1.605", "O4–Si1 1.581 → 1.601"], "columns": "atom | place at x = 0, in Å from the defect's middle | move to x = 1, in Å | moments at x = 0 and 1, in μB | Bader charges likewise", "nearest_atoms": ["Te1 | 0.00 0.00 0.00 | 0.04 -0.02 0.02 | 0.75 0.00 | -0.43 -1.06", "Si2 | 0.63 -1.83 -1.53 | -0.01 0.05 0.05 | 0.02 0.00 | 3.14 3.08", "O1 | -0.44 2.48 -1.83 | -0.05 0.10 -0.05 | 0.04 0.00 | -1.67 -1.69", "O2 | -0.51 -1.00 2.92 | -0.08 -0.03 0.13 | 0.03 0.00 | -1.67 -1.69", "O3 | 0.11 -3.10 -0.72 | -0.03 -0.03 -0.05 | 0.01 0.00 | -1.67 -1.68", "O4 | 2.83 0.23 1.78 | 0.07 0.05 -0.01 | 0.01 0.00 | -1.67 -1.68", "Si3 | 0.56 2.97 -3.02 | 0.00 0.01 -0.01 | 0.00 0.00 | 3.35 3.35", "Si4 | 0.56 -1.48 4.05 | 0.01 0.00 0.03 | 0.00 0.00 | 3.35 3.35", "O5 | 0.09 -2.87 4.69 | 0.09 -0.02 0.05 | 0.00 0.00 | -1.67 -1.67"]}, "curves_in_HSE06": {"columns": "x | Q in u½Å | the cell's energy in eV above its own minimum, of Te_O(+1) | of Te_O(0). Brackets mark a point that the curve leaves out, as one charge's electrons are changing their state there or before it, and a dash one that wasn't obtained.", "points": ["-2.08 | -4.22 | 2.604 | 5.713", "-1.53 | -3.11 | 1.403 | 3.883", "-1.01 | -2.04 | 0.602 | 2.450", "-0.49 | -0.99 | 0.141 | 1.355", "0.00 | 0.00 | 0.000 | 0.616", "0.25 | 0.51 | 0.037 | 0.348", "0.50 | 1.02 | 0.148 | 0.155", "0.75 | 1.52 | 0.332 | 0.039", "1.00 | 2.03 | 0.591 | 0.000", "1.48 | 2.99 | 1.288 | 0.143", "1.97 | 4.01 | 2.310 | 0.604", "2.47 | 5.02 | 3.644 | 1.405", "3.00 | 6.08 | (5.320) | 2.606"]}, "host_crystal": {"primitive_cell_Å": ["4.9192 0.0000 0.0000", "-2.4596 4.2602 0.0000", "0.0000 0.0000 5.4160"], "supercell_matrix": [[-2, 1, 0], [-2, -3, 0], [2, 1, 2]], "nearest_image_Å": 13, "means_over_directions_in_r²SCAN": {"optical_permittivity": 2.4, "static_permittivity": 4.5, "mean_longitudinal_optical_phonon_meV": 124}, "masses_of_one_band_and_valley_in_HSE06": {"electron": {"density_of_states": 0.49, "harmonic_mean": 0.49}, "hole": {"density_of_states": 4.2, "harmonic_mean": 3.0}}}, "notes_on_the_results": {"notes_with_values_in_HSE06_unless_they_name_another_method": ["A level that involves a strongly relaxed state can depend on the cell. "]}, "run_times": ["HSE06 relaxation and search for lower electronic states in our DFT code, 3 runs (144 atoms): 15 to 26 s each on one H200.", "HSE06 in our DFT code: both charges' relaxations, the points of both curves, and the searches for lower electronic states (144 atoms): 103 s on one H200.", "HSE06 relaxation of the perfect supercell, and band edges in the primitive cell, in our DFT code (144 atoms): 15 s on one H200.", "HSE06 electron–phonon couplings with the band edges in our DFT code (144 atoms): 97 s on one H200.", "DD-r²SCAN in our DFT code: both charges' relaxations, the points of both curves, and the searches for lower electronic states (144 atoms): 177 s on one H200.", "DD-r²SCAN relaxation of the perfect supercell, and band edges in the primitive cell, in our DFT code (144 atoms): 14 s on one H200.", "HISS in our DFT code: both charges' relaxations, the points of both curves, and the searches for lower electronic states (144 atoms): 160 s on one H200.", "HISS relaxation of the perfect supercell, and band edges in the primitive cell, in our DFT code (144 atoms): 24 s on one H200.", "r²SCAN in our DFT code: both charges' relaxations, the points of both curves, and the searches for lower electronic states (144 atoms): 377 s on 32 vCPUs (AMD EPYC).", "r²SCAN relaxation of the perfect supercell, and band edges in the primitive cell, in our DFT code (144 atoms): 10 s on 32 vCPUs (AMD EPYC)."]}